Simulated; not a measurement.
{"formula": "La5InGa2", "space_group": "I4/mcm", "property": "relaxed structure and formation energy", "method": {"name": "r²SCAN", "program": "dft", "known_error": "On alloys and other crystals with few anions or none in our tests, it missed measured formation enthalpies by 0.05 eV per atom and volumes by 1.5% on average. Its competing phases and elements may have used any of our builds. Put on one zero, their energies agreed within 0.13 meV per atom in nine of ten, but about one magnetic run in fifty ended in another state."}, "notes": ["A learned potential took the relaxation's first steps, and DFT finished it. No distortion of lower symmetry was looked for, except any that an order of spins or orbitals brings, so the crystal may be unstable against one.", "The hull is built from a list of measured and predicted phases of these elements, in the same method. Most of those were relaxed by a learned potential and then loosely by DFT, which in a few left the potential's cell as it was.", "The states at the Fermi level are averaged over about 0.1 eV.", "A label such as La1 counts that element's sites, in the structure's order.", "The formation energy is relative to double hcp La, tetragonal In and α-Ga.", "Our list of phases has no other structure of this formula, so none was compared."], "caution": "Some of these results are doubtful; see the notes after them.", "structure": {"cell": {"a": 8.259, "c": 14.787}, "sites": [["La", "4c", 0, 0, 0], ["La", "16l", 0.1737, 0.6737, 0.1461], ["In", "4a", 0, 0, 0.25], ["Ga", "8h", 0.3844, 0.8844, 0]], "relaxed_in": "r²SCAN", "before_relaxation": {"source": "a calculated one from the Alexandria database", "space_group": "I4/mcm", "cell": {"a": 8.191, "c": 14.912}, "sites": [["La", "4c", 0, 0, 0], ["La", "16l", 0.1727, 0.6727, 0.146], ["In", "4a", 0, 0, 0.25], ["Ga", "8h", 0.3829, 0.8829, 0]]}}, "values": {"formation_energy_eV_per_atom": -0.547, "energy_above_hull_meV_per_atom": 7, "cohesive_energy_eV_per_atom": 4.01, "band_gap_eV": 0.0, "states_at_fermi_level_per_eV_per_atom": 0.96, "unenhanced_sommerfeld_coefficient_mJ_per_K2_per_mol_of_atoms": 2.26, "density_g_per_cm3": 6.25, "volume_Å3_per_atom": 31.52, "magnetic_order": "ferromagnetic", "kind_of_order_is_decided_in_this_method": false, "net_moment_μB_per_formula_unit": 1.11, "dimensions_of_bonding": 3, "is_polar": false, "nearest_neighbours_Å": {"Ga–Ga": 2.7, "La–Ga": 3.26, "La–In": 3.42}, "neighbours": {"La1": "4 Ga at 3.32 Å, 2 In at 3.70 Å and 8 La at 3.74 Å", "La2": "3 Ga (2 at 3.26 and 1 at 3.27 Å), 2 In at 3.42 Å and 11 La at 3.55 to 4.32 Å", "In": "10 La (8 at 3.42 and 2 at 3.70 Å)", "Ga": "1 Ga at 2.70 Å and 8 La (4 at 3.26, 2 at 3.27 and 2 at 3.32 Å)"}, "lowest_mixture_of_other_formulas": [{"formula": "La5Ga3", "space_group": "P4/ncc", "share_of_atoms": 0.667, "formation_energy_eV_per_atom": -0.557, "structure_is_from": "the Materials Project"}, {"formula": "La5In3", "space_group": "I4/mcm", "share_of_atoms": 0.333, "formation_energy_eV_per_atom": -0.547, "structure_is_by_analogy": true}], "energy_above_that_mixture_meV_per_atom": 7}, "notes_on_the_results": {"notes": ["A rougher run with slight opposed spins ended close enough in energy to parallel spins that those may not be the lowest, so the kind of order isn't decided.", "The relaxed crystal is itself among the listed phases, one from Alexandria.", "DFT often gives a metal weak moments that the real one lacks, so this one's may not be real."]}, "run_times": {"relaxation_and_ground_state": ["The learned potential PET-MAD, first guess at the structure, which DFT may not use (16 atoms): 16 s on 4 vCPUs (AMD EPYC).", "r²SCAN single point, 2 runs (16 atoms): 21 s (5×5×5 k-mesh, light settings) and 49 s (3×3×3 k-mesh, spin-polarised) on 4 vCPUs (AMD EPYC).", "r²SCAN single point, 9 runs: from 15 s (16 atoms, 200 k-points) to 63 s (16 atoms, 5×5×5 k-mesh, spin-polarised, light settings) on 16 vCPUs (AMD EPYC), summing to 5.5 min.", "r²SCAN relaxation, 2 runs (16 atoms): 28 s (200 k-points, 5 steps) and 88 s (75 k-points, spin-polarised, 10 steps) on 16 vCPUs (AMD EPYC).", "r²SCAN single point with band energies (16 atoms, 200 k-points, bands at 61 k-points, spin-polarised): 67 s on 16 vCPUs (AMD EPYC).", "Together these used 2.4 vCPU-hours."]}}